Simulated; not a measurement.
{"formula": "KCrAs2OSe6", "space_group": "C2", "property": "magnetic ground state among collinear orders", "method": {"name": "r²SCAN+rVV10", "program": "dft", "known_error": "On insulators without a U in our tests, it told rightly whether a magnet has a net moment or is an antiferromagnet in 124 of 135, missed measured ordered moments by 0.4 μB on average, and gave an order to 9 of 22 that really have none. Its competing phases and elements may have used any of our builds. Put on one zero, their energies agreed within 0.13 meV per atom in nine of ten, but about one magnetic run in fifty ended in another state."}, "notes": ["The moments are spins alone, and a site's is that within a sphere whose radius is about 0.4 of its atom's shortest bond.", "A label such as Se3 counts that element's sites, in the structure's order.", "Without a U, the gap in r²SCAN+rVV10 of a compound with moments on an open d shell can be several times too narrow."], "caution": "Some of these results are doubtful; see the notes after them.", "structure": {"cell": {"a": 8.562, "b": 10.757, "c": 6.458, "beta": 100.54}, "sites": [["K", "2a", 0, 0, 0], ["Cr", "2b", 0, 0.4739, 0.5], ["As", "4c", 0.1914, 0.8101, 0.57], ["O", "2b", 0, 0.8853, 0.5], ["Se", "4c", 0.1547, 0.6318, 0.7519], ["Se", "4c", 0.1718, 0.4614, 0.2225], ["Se", "4c", 0.1836, 0.3106, 0.716]], "relaxed_in": "r²SCAN+rVV10", "starting_structure": "a calculated one from the Open Quantum Materials Database"}, "values": {"magnetic_order": "antiferromagnetic", "kind_of_order_is_decided_in_this_method": true, "net_moment_μB_per_formula_unit": 0.0, "site_moments_μB": {"Cr": [2.82, -2.82], "Se3": [0.03, -0.03]}, "list_of_orders": [{"order": "the ground state's order (spins opposed in none of the Cr–Cr pairs at 6.46 Å and all at 6.87 Å)", "energy_meV_per_magnetic_atom": -4.5}, {"order": "spins opposed in none of the Cr–Cr pairs at 6.46 Å and half at 6.87 Å", "energy_meV_per_magnetic_atom": -3.4}, {"order": "spins opposed in all of the Cr–Cr pairs at 6.46 Å and all at 6.87 Å", "energy_meV_per_magnetic_atom": -2.4}, {"order": "spins opposed in all of the Cr–Cr pairs at 6.46 Å and half at 6.87 Å", "energy_meV_per_magnetic_atom": -1.9}, {"order": "parallel spins", "energy_meV_per_magnetic_atom": 0}]}, "ground_state": {"method": "r²SCAN+rVV10", "program": "dft", "energy_above_hull_meV_per_atom": 156}, "notes_on_the_results": {"notes": ["By their coarse meshes of k-points, the list's energies can be several meV off.", "The crystal's relaxation moved far from the starting structure.", "Spins are parallel out to 6.46 Å, and opposed in all of the Cr–Cr pairs at 6.87 Å and in none at 8.56 Å. The spins form alternating (010) layers, 5.4 Å apart. With its spins parallel, the net moment is 3.00 μB per formula unit, which counts the spin outside the spheres too.", "This is the lowest state found from seven collinear starts. The list's distances and energies, per Cr, are from rougher runs with fewer k-points, on the structure relaxed from parallel spins. With the full k-points, and relaxed only where that promised a gain, this state lies 4.7 meV per Cr below parallel spins. Relaxing this order promised next to no gain, so its structure is the one to which the parallel start relaxed. The list leaves out further states, from +1.1 up."]}}